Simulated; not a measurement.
{"formula": "FeCoSn4", "space_group": "I422", "property": "magnetic moments under pressure", "method": {"name": "r²SCAN, from cells of slightly less and more volume with the shape and atoms relaxed, at 0 K", "program": "dft", "known_error": "In our tests of r²SCAN on three strongly magnetic metals, the net moment's fall with pressure was within 12% of the measured one in two of them, but three times too small in YFe₂, and in 29 crystals whose d ln m/d ln V was 1 or more, another meta-GGA found no magnetic order in half, and typically differed by a factor of two in the rest."}, "notes": ["The values leave out spin–orbit coupling.", "The remaining notes are on the crystal's structure and ground state.", "r²SCAN puts the magnetic metals Cr, Fe and Co too low in energy beside many of their compounds, so one that has been made can seem unstable, most of all where that element is among its competing phases. r²SCAN puts grey tin, the reference for Sn, about 0.1 eV per atom too far below white tin, the metal (against the real difference in Mehl et al., arXiv:2010.07168). So a metal's formation energy can be about 0.1 eV too high for each Sn atom, as our fit to measured intermetallics also finds, with a wide scatter. That changes its energy above the hull only where elemental Sn is a competing phase.", "r²SCAN can give a metal moments that are too large, or that the real one lacks, and can choose the wrong order."], "caution": "The crystal's structure or ground state is in some doubt; see the notes after the results.", "values": {"log_moment_slope_with_log_volume": 1.64, "hydrostatic_bulk_modulus_GPa": 81.4}, "structure": {"cell": {"a": 6.556, "c": 5.312}, "sites": [["Fe", "2a", 0, 0, 0], ["Co", "2b", 0, 0, 0.5], ["Sn", "8j", 0.3375, 0.8375, 0.25]], "relaxed_in": "r²SCAN", "starting_structure": "a calculated one from the Materials Project"}, "ground_state": {"method": "r²SCAN", "program": "dft", "energy_above_hull_meV_per_atom": 213, "magnetic_order": "antiferromagnetic"}, "notes_on_the_results": {"notes": ["With 2% less and more volume (steps of 0.02 in ln V), and the shape and atoms relaxed, in the same magnetic order, the pressure changes by +1.72 and −1.54 GPa, which is a bulk modulus of 81.4 GPa. Each 1% of volume changes a by 0.35% and c by 0.30%.", "The integral of the spin density's size, which is 0.75 μB per atom, changes by −3.33% when squeezed and by +3.24% when stretched, so d ln m/d ln V is 1.64.", "The remaining notes are on the crystal's structure and ground state.", "In its magnetic order, a distortion shifts atoms by up to 0.02 Å, which is averaged out in the structure that is given."]}, "run_times": {"this_property": ["r²SCAN relaxation in a fixed cell, 6 runs (24 atoms, 192 k-points, spin-polarised): from 84 s (1 step) to 3.7 min (4 steps) on 16 vCPUs (AMD EPYC), summing to 17 min."]}}